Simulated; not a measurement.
{"formula": "La4Pt3Au5", "space_group": "Pm", "property": "relaxed structure and formation energy", "method": {"name": "r²SCAN", "program": "our DFT code", "known_error": "On alloys and other crystals with few anions or none in our tests, it missed measured formation enthalpies by 0.05 eV per atom and volumes by 1.5% on average. Its competing phases and elements may have used any of our builds. Put on one zero, their energies agreed within 0.13 meV per atom in nine of ten, but about one magnetic run in fifty ended in another state."}, "notes": ["A learned potential took the relaxation's first steps, and DFT finished it. No distortion of lower symmetry was looked for, except any that an order of spins or orbitals brings, so the crystal may be unstable against one.", "The values with spin–orbit coupling rest on a further run, with no atom moved. All the others leave it out. In our tests on six compounds, our DFT code and VASP differed by 0.01 eV per atom on average in the coupling's effect on the formation energy.", "The hull is built from a list of measured and predicted phases of these elements, in the same method. Most of those were relaxed by a learned potential and then loosely by DFT, which in a few left the potential's cell as it was.", "In our tests the cohesive energies of 22 transition metals missed by 0.4 eV per atom on average, and a compound carries its elements' errors in proportion.", "The states at the Fermi level are averaged over about 0.1 eV.", "A label such as La1 counts that element's sites, in the structure's order.", "The formation energy is relative to double hcp La, fcc Pt and fcc Au.", "Our list of phases has no other structure of this formula, so none was compared."], "structure": {"cell": {"a": 7.454, "b": 4.183, "c": 8.835, "beta": 89.83}, "sites": [["La", "1a", 0, 0, 0], ["La", "1a", 0.483, 0, 0.8805], ["La", "1b", 0.1122, 0.5, 0.3816], ["La", "1b", 0.6076, 0.5, 0.48], ["Pt", "1a", 0.3244, 0, 0.5604], ["Pt", "1a", 0.8238, 0, 0.3073], ["Pt", "1b", 0.2823, 0.5, 0.0621], ["Au", "1a", 0.4196, 0, 0.2479], ["Au", "1a", 0.9233, 0, 0.6181], ["Au", "1b", 0.1877, 0.5, 0.7503], ["Au", "1b", 0.6848, 0.5, 0.1164], ["Au", "1b", 0.7865, 0.5, 0.8022]], "relaxed_in": "r²SCAN", "before_relaxation": {"source": "a guess, made by putting other elements into another crystal's structure, and relaxing or resizing it with learned potentials", "space_group": "Pm", "cell": {"a": 7.425, "b": 4.207, "c": 8.782, "beta": 90.09}, "sites": [["La", "1a", 0, 0, 0], ["La", "1a", 0.4836, 0, 0.8859], ["La", "1b", 0.1075, 0.5, 0.3846], ["La", "1b", 0.6056, 0.5, 0.4809], ["Pt", "1a", 0.3253, 0, 0.5674], ["Pt", "1a", 0.8219, 0, 0.3051], ["Pt", "1b", 0.282, 0.5, 0.0679], ["Au", "1a", 0.4128, 0, 0.2513], ["Au", "1a", 0.9262, 0, 0.6182], ["Au", "1b", 0.1893, 0.5, 0.7523], ["Au", "1b", 0.6849, 0.5, 0.1198], ["Au", "1b", 0.7867, 0.5, 0.8003]]}}, "values": {"formation_energy_eV_per_atom": -1.0, "energy_above_hull_meV_per_atom": 1, "cohesive_energy_eV_per_atom": 5.16, "band_gap_eV": 0.0, "states_at_fermi_level_per_eV_per_atom": 0.44, "unenhanced_sommerfeld_coefficient_mJ_per_K2_per_mol_of_atoms": 1.04, "density_g_per_cm3": 12.81, "volume_Å3_per_atom": 22.95, "magnetic_order": "none", "formation_energy_with_spin_orbit_eV_per_atom": -0.98, "band_gap_with_spin_orbit_eV": 0.0, "states_at_fermi_level_with_spin_orbit_per_eV_per_atom": 0.44, "dimensions_of_bonding": 3, "is_polar": true, "nearest_neighbours_Å": {"Au–Au": 2.84, "Pt–Au": 2.85, "La–Pt": 3.01}, "neighbours": {"La1": "3 Pt (1 at 3.01 and 2 at 3.02 Å), 8 Au at 3.16 to 3.82 Å and 4 La (1 at 3.75, 1 at 4.00 and 2 at 4.06 Å)", "La2": "3 Pt (2 at 3.03 and 1 at 3.07 Å), 7 Au at 3.16 to 3.32 Å and 2 La at 3.75 and 4.00 Å", "La3": "5 Pt (2 at 3.06, 2 at 3.07 and 1 at 3.09 Å), 5 Au (2 at 3.27, 1 at 3.31 and 2 at 3.32 Å) and 2 La at 3.80 and 3.86 Å", "La4": "4 Pt at 3.05 Å, 6 Au at 3.15 to 3.38 Å and 2 La at 3.80 and 3.86 Å", "Pt1, Pt2 and Pt3": "4 Au at 2.85 to 3.06 Å and 5 La at 3.01 to 3.09 Å", "Au1": "4 Pt (3 at 2.85 and 1 at 3.06 Å), 2 Au at 3.10 Å and 5 La (2 at 3.25, 1 at 3.28 and 2 at 3.32 Å)", "Au2": "4 Au (2 at 2.84 and 2 at 3.10 Å), 2 Pt at 2.85 and 3.03 Å and 5 La (2 at 3.27, 2 at 3.38 and 1 at 3.42 Å)", "Au3": "3 Pt (1 at 2.85 and 2 at 2.87 Å), 3 Au (1 at 3.02 and 2 at 3.10 Å) and 5 La (2 at 3.25, 1 at 3.31 and 2 at 3.34 Å)", "Au4": "3 Au (1 at 2.88 and 2 at 3.10 Å), 3 Pt (2 at 2.88 and 1 at 3.04 Å) and 5 La (1 at 3.26, 2 at 3.31 and 2 at 3.32 Å)", "Au5": "4 Au (2 at 2.84, 1 at 2.88 and 1 at 3.02 Å) and 5 La (1 at 3.15 and 4 at 3.16 Å)"}, "lowest_mixture_of_other_formulas": [{"formula": "LaPtAu", "space_group": "Pnma", "share_of_atoms": 0.75, "formation_energy_eV_per_atom": -1.041, "structure_is_from": "our own calculations"}, {"formula": "LaAu2", "space_group": "Imma", "share_of_atoms": 0.25, "formation_energy_eV_per_atom": -0.883, "structure_is_from": "the Materials Project"}], "energy_above_that_mixture_meV_per_atom": 1}, "notes_on_the_results": {"notes": ["The relaxed crystal is itself among the listed phases, one built by analogy with a form of Nd₄Au₅Zn₃.", "No lower state came from starting with parallel or opposed spins."]}, "run_times": {"relaxation_and_ground_state": ["The learned potential PET-MAD, first guess at the structure, which DFT may not use (12 atoms): 12 s on 4 vCPUs (AMD EPYC).", "Our DFT code, r²SCAN single point, 2 runs (12 atoms): 27 s (36 k-points, spin-polarised) and 27 s (120 k-points, light settings) on 4 vCPUs (AMD EPYC).", "Our DFT code, r²SCAN single point, 11 runs (12 atoms): from 10 s (120 k-points, spin-polarised, light settings) to 32 s (320 k-points) on 16 vCPUs (AMD EPYC), summing to 3.1 min.", "Our DFT code, r²SCAN relaxation, 2 runs (12 atoms): 24 s (144 k-points, 5 steps) and 58 s (320 k-points, 4 steps) on 16 vCPUs (AMD EPYC).", "Our DFT code, r²SCAN single point with band energies (12 atoms, 168 k-points, bands at 251 k-points): 36 s on 16 vCPUs (AMD EPYC).", "Our DFT code, r²SCAN single point with density of states (12 atoms, 72 k-points, 576-point k-mesh for the density of states): 27 s on 16 vCPUs (AMD EPYC).", "Our DFT code, r²SCAN+SOC single point with density of states (12 atoms, 72 k-points, 576-point k-mesh for the density of states): 84 s on 16 vCPUs (AMD EPYC).", "Together these used 1.9 vCPU-hours."]}}